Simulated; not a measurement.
{"formula": "Y3PSe2", "space_group": "Immm", "property": "orbital make-up of the electronic states", "method": {"name": "r²SCAN, with Löwdin's projections of the states", "program": "our DFT code", "known_error": "In our tests on 61 crystals, our DFT code and VASP agreed within 0.05 eV on a centre and 1 point on a share nine times in ten, but another choice of orbitals often changes a share by 10 to 60% of itself, and typically moves a centre by 0.1 eV, or by 0.3 for an early metal's d and 0.7 for a metal's p."}, "notes": ["Our DFT code projects the states on free atoms' orbitals, made orthogonal by Löwdin's method, and our own script averages over energy, so counts and shares are approximate.", "A shell's centre is the mean energy of the middle 80% of its filled states, over all its element's atoms, and its marks are the means around their 10% and 90% points. Its count includes its share of the bonds, so a formally empty shell has one too.", "Energies are from the Fermi level, and states are counted down to −17 eV. A shell may have gaps between its marks, so its centre is a mean and needn't be a level. Weight in a distant band can pull a mark far out, and the centre too.", "Densities of states are of both spins, and are converged to about 5%, except beside narrow peaks and in dips. Those at the Fermi level are averaged over about 0.1 eV, so beside a steep edge they take in its tail.", "The rest of the states lies in shells that aren't named, such as most elements' outer s, or in no orbital, as between the atoms. Most metals' empty p shells aren't projected on, so their neighbours' counts and shares take in part of that weight.", "The d shell of Y is wide enough to take in part of the neighbours' states, so its weight in the filled states and at the Fermi level can be too high.", "These states are calculated without spin–orbit coupling, which would split Se 4p."], "structure": {"cell": {"a": 4.031, "b": 5.706, "c": 12.315}, "sites": [["Y", "2a", 0, 0, 0], ["Y", "4i", 0, 0, 0.3481], ["P", "2d", 0.5, 0, 0.5], ["Se", "4j", 0.5, 0, 0.1705]], "relaxed_in": "r²SCAN", "starting_structure": "a calculated one from the Alexandria database"}, "values": {"filled_shells": {"Y 4d": {"electrons_per_atom": 2.1, "centre_eV": null, "lower_mark_eV": null, "upper_mark_eV": -0.4}, "P 3p": {"electrons_per_atom": 3.9, "centre_eV": -3.56, "lower_mark_eV": -4.8, "upper_mark_eV": -3.0}, "Se 4p": {"electrons_per_atom": 4.6, "centre_eV": -5.01, "lower_mark_eV": -6.1, "upper_mark_eV": -3.8}}, "states_at_the_fermi_level_per_eV_per_atom": 0.36, "mean_states_per_eV_per_atom_in_ranges_from_the_fermi_level": {"−1.5 to 0 eV": 0.22, "−0.3 to 0 eV": 0.35, "0 to 0.3 eV": 0.4, "0 to 1.5 eV": 0.54}, "shares_at_the_fermi_level_percent": {"Y 4d": 85, "Se 4p": 6, "P 3p": 3, "the rest": 7}, "states_at_the_fermi_level_per_eV_per_atom_of_its_element": {"Y 4d": 0.61, "P 3p": 0.061, "Se 4p": 0.065}}, "ground_state": {"method": "r²SCAN", "program": "our DFT code", "energy_above_hull_meV_per_atom": 3, "magnetic_order": "none"}, "notes_on_the_results": {"notes": ["Part of Y 4d lies far down, among the s bands, which pull its lower mark down to −10.2 eV, and can pull its centre too, which comes out at −3.83 eV, so neither is given as a value.", "Within 1.5 eV of the Fermi level the density of states, per eV and atom and averaged over about 0.1 eV, is highest (0.83) at the upper end of that range. Within 1.5 eV of the Fermi level it is lowest (0.068) at the lower end of that range."]}, "run_times": {"this_property": ["Our DFT code, r²SCAN single point with density of states (6 atoms, 9×9×9 k-mesh, 17×17×17 k-mesh for the density of states): 27 s on 16 vCPUs (AMD EPYC)."]}}